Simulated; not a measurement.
{"step": "Al(dmap)I* → Al(dmap)* + I*", "abbreviations": {"dmap": "1-dimethylamino-2-propoxide, C5H12NO"}, "face": "NiAl(110)", "about": "Part of a network of reactions for the thermal atomic layer deposition of NiAl on itself. The slab was cut from the crystal at rev-vdW-DF2's lattice (a = 2.881 Å), and is 6.2 Å thick, with its lowest 50% of atoms held and Al and Ni outermost. In rev-vdW-DF2 it had the lowest surface energy of 8 endings of 5 low-index faces that aren't polar, each in its smallest cell, at chemical potentials midway between those of the film's equilibria with its two neighbouring solids. In rev-vdW-DF2's tests of this slab with Cl, CO and an adatom, a finer k-mesh than the energies' moved an energy of adsorption by up to 0.02 eV (1.2%), a wider cell (where the site was the same) by 0.01 eV (1.1%), and more held layers by 0.04 eV (2.9%), where the percentages are of those energies' mean size.", "method": "Plane-wave PAW DFT in our DFT code. rev-vdW-DF2 made the structures and vibrations, from starts that learned potentials proposed, and r²SCAN+rVV10, optB88-vdW and RPBE are single points on those structures. optB88-vdW is close kin to rev-vdW-DF2, so their agreement shows little, and RPBE has no dispersion, so it binds large fragments too weakly. A star marks what is adsorbed. Each fragment is alone in its cell on a clean face, where a film that grows is crowded and rough. Energies are electronic, with no zero-point energy unless they say so. The slab is Al32Ni32, with its lowest 32 atoms held, in a cell of 0.94 nm² by 25 Å, with a dipole correction. Its k-mesh is 2×2 shifted for structures and 3×3 for energies, which are extrapolated from a Gaussian smearing of 0.2 eV. Each energy had a search for lower electronic states. rev-vdW-DF2's also tested for a magnet, and the other methods have spin only where it found one. Wavenumbers are with the slab held still, so by the reduced mass the stretch of a bond to one of its atoms is too low, by up to about half where that atom is much the lighter. Reactants and products are each at their lowest found, and apart, from runs that aren't among those timed here. Atoms count as bonded within 1.22 times the sum of their covalent radii plus 0.1 Å, and hollows of different stacking aren't told apart.", "search": "The learned potential PET-MAD began 18 scans and 40 guesses with the bonds half made, and refined the lowest, which it also tried at 24 other places. Another learned potential climbed from 32 copies of the lowest tops. DFT tried 3 of the lowest paths, and a lower one may exist. Moves between sites and conformers are taken to be faster than the step. One calculator jumped between all these structures, which is the likely cause of any warning on its trajectory's energy.", "known_errors": ["Against 15 barriers of small molecules on Ru, Rh, Ir and NiAl, derived from measurements (three are those of functionals that match molecular beams, one of them RPBE), the mean absolute error was 0.41 eV (46% of the mean size) in rev-vdW-DF2, 0.50 (55%) in r²SCAN+rVV10, 0.35 (39%) in optB88-vdW and 0.16 (18%) in RPBE. On average rev-vdW-DF2 put the 7 from the gas 0.56 eV (77%) too low, the 5 splittings on the surface 0.29 eV (31%) too low and the 3 recombinations 0.28 eV (22%) too high. In rev-vdW-DF2, 29 differences between them of over 0.2 eV (0.87 on average) were 58% off, and 86% had the right sign. So rev-vdW-DF2 missed our pass mark (0.2 eV and 25%, with differences under 50% off and 85% right in sign). RPBE met it. Trends between faces are barely tested. No measured case had a halogen, a precursor or a large ligand, or was on Mo or a silicide.", "In all 26 whole reactions that were checked against tabulated enthalpies (of metal halides, carbonyls and RuO₄), all four methods put the way from the gaseous precursor to the film too far uphill, by a mean 1.6 to 1.9 eV a molecule (47% to 57% of the mean size). Their spread doesn't show this error, and how it's shared among the steps is unknown.", "A random 162 steps were searched again on PET-MAD alone, about three times as hard and from another seed. In rev-vdW-DF2 its top was over 0.1 eV lower (about 14% of a typical barrier) in 24, and that much higher in 11. Only 10 of the lower ones were converged saddles that lead to the products, and those were at most 0.5 eV lower.", "As a test of the program alone, VASP made r²SCAN+rVV10 single points on the same structures for 1099 steps of smaller fragments without spin. Its barriers differed from our DFT code's by a mean 0.004 eV (0.6% of their mean size), and by at most 0.03."], "outcome": "The top is a saddle that was converged on DFT's forces, with a negative curvature along its mode. DFT relaxations from its two sides gave the structures before and after it. Those could stop at 0.05 eV/Å, so either may be a shelf and no true minimum.", "top_above_the_reactants_eV": {"rev-vdW-DF2": 0.36, "r²SCAN+rVV10": 0.35, "optB88-vdW": 0.41, "RPBE": 0.45, "range": "0.10 eV, 25% of their mean size (0.06 eV without RPBE)"}, "reaction_energy_eV": {"rev-vdW-DF2": 0.29, "r²SCAN+rVV10": 0.18, "optB88-vdW": 0.43, "RPBE": 0.06, "range": "0.37 eV, 154% of their mean size (0.25 eV without RPBE)", "signs": "agree"}, "rates": {"about": "By transition-state theory, at kT/h over the highest in free energy of the top and the two sides, with no tunnelling, diffusion or count of equivalent paths. Where two fragments meet, a constant is per site, and is to be multiplied by both coverages. The adsorbate's atoms vibrate harmonically on a rigid slab, with imaginary modes and those under 50 cm⁻¹ raised to that, which understates the entropy of what is loosely bound.", "°C": [200, 300, 400], "forward": {"rev-vdW-DF2_zero_point_change_to_the_top_eV": -0.02, "rev-vdW-DF2_prefactor_over_the_top_at_300_°C_per_s": "5.2e+12", "log10_rate_constant_per_s": {"rev-vdW-DF2": [9.0, 9.7, 10.2], "r²SCAN+rVV10": [9.1, 9.8, 10.2], "optB88-vdW": [8.5, 9.2, 9.8], "RPBE": [8.1, 8.9, 9.5], "range": [1.0, 0.9, 0.7], "range_without_RPBE": [0.6, 0.6, 0.4]}}, "backward": {"rev-vdW-DF2_zero_point_change_to_the_top_eV": 0.0, "rev-vdW-DF2_prefactor_over_the_top_at_300_°C_per_s": "6.9e+11", "log10_rate_constant_per_s": {"rev-vdW-DF2": [11.0, 11.2, 11.3], "r²SCAN+rVV10": [9.9, 10.2, 10.5], "optB88-vdW": [12.0, 12.0, 11.9], "RPBE": [7.6, 8.4, 8.9], "range": [4.4, 3.6, 3.0], "range_without_RPBE": [2.1, 1.8, 1.4]}}}, "in_rev-vdW-DF2": {"apart": {"Al(dmap)I*": "Al to 2 Al and 1 Ni; O to 1 Al", "Al(dmap)*": "Al to 2 Al and 2 Ni", "I*": "I to 2 Al and 2 Ni"}, "along_the_path": {"before": {"eV_against_the_top_on_the_structures_mesh": -0.37, "parting_Al1–I21_Å": 2.64, "bonded": "Al to 2 Al and 1 Ni; O to 1 Al"}, "top": {"eV_against_the_top_on_the_structures_mesh": 0.0, "parting_Al1–I21_Å": 3.59, "bonded": "Al to 2 Al and 2 Ni; O to 1 Al; I to 1 Al and 1 Ni"}, "after": {"eV_against_the_top_on_the_structures_mesh": -0.14, "parting_Al1–I21_Å": 5.76, "bonded": "Al to 2 Al and 2 Ni; O to 1 Al; I to 2 Al and 2 Ni"}}, "at_the_top": {"bonds_to_the_slab_Å": {"Al1–Ni(s)": [2.37, 2.37], "Al1–Al(s)": [2.72, 2.74], "O8–Al(s)": [1.99], "I21–Ni(s)": [2.77], "I21–Al(s)": [3.1]}, "own_bonds_Å": {"C2–C6": 1.52, "Al1–O8": 1.83, "C6–O8": 1.44, "C6–C9": 1.53, "Al1–N12": 2.06, "C9–N12": 1.5, "N12–C13": 1.49, "N12–C17": 1.49}, "bader_charge_e": 0.12, "bader_charges_e": {"Al1": 1.62, "C2": 0.02, "C6": 0.48, "O8": -1.42, "C9": 0.27, "N12": -1.14, "C13": 0.28, "C17": 0.27, "I21": -0.53}, "work_function_eV": {"clean": 4.89, "with_it": 2.92}, "d_band_centre_of_the_bonded_atoms_when_clean_eV": -1.53, "largest_move_of_a_slab_atom_Å": 0.21, "wavenumbers_cm-1": "2i 19 34 57 66 69 112 131 141 145 170 223 230 247 259 293 308 374 402 417 486 499 545 616 808 851 904 921 965 995 1051 1068 1082 1111 1163 1171 1222 1257 1288 1318 1348 1359 1394 1412 1424 1425 1430 1440 1441 1452 1453 2871 2921 2927 2932 2939 2990 3008 3008 3013 3017 3033 3039", "structure_Å": "Al1 0.00 0.00 1.71; C2 2.83 -2.13 3.76; H3 2.11 -2.94 3.92; H4 3.37 -1.93 4.70; H5 3.56 -2.45 3.00; C6 2.12 -0.88 3.28; H7 2.86 -0.08 3.08; O8 1.38 -1.14 2.08; C9 1.06 -0.39 4.28; H10 1.51 0.01 5.20; H11 0.41 -1.24 4.53; N12 0.19 0.66 3.65; C13 -1.10 0.79 4.36; H14 -1.72 1.54 3.85; H15 -0.93 1.12 5.40; H16 -1.63 -0.17 4.35; C17 0.89 1.98 3.64; H18 1.10 2.29 4.68; H19 0.24 2.72 3.15; H20 1.82 1.92 3.07; I21 -2.32 -2.61 2.55; Al(s) -1.72 1.23 -0.04; Al(s) 1.82 -1.29 0.15; Ni(s) 0.83 1.17 -0.18; Ni(s) -0.78 -1.11 -0.23; Al(s) -3.31 -1.15 0.00; Ni(s) -2.47 -3.52 -0.06"}}, "run_times": ["a search for a fragment's poses with the learned potential PET-MAD (85 atoms): 842 s on 16 vCPUs (Intel Xeon).", "a search for a step's saddles with the learned potential PET-MAD (85 atoms): 1,518 s on 16 vCPUs (AMD EPYC).", "rev-vdW-DF2 search for a saddle and its ends in our DFT code, with the learned potential PET-MAD choosing the steps (85 atoms): 1,142 s on 16 vCPUs (AMD EPYC).", "rev-vdW-DF2 relaxation of a slab in our DFT code (64 atoms): 23 s on 16 vCPUs (AMD EPYC).", "rev-vdW-DF2 single point on a slab in our DFT code, with a search for lower electronic states, 3 runs (64 to 85 atoms): 12 to 176 s each on 16 vCPUs (AMD EPYC).", "r²SCAN+rVV10 single point on a slab in our DFT code, with a search for lower electronic states, 2 runs (64 to 85 atoms): 68 to 142 s each on 16 vCPUs (AMD EPYC).", "optB88-vdW single point on a slab in our DFT code, with a search for lower electronic states, 2 runs (64 to 85 atoms): 25 to 50 s each on 16 vCPUs (AMD EPYC).", "RPBE single point on a slab in our DFT code, with a search for lower electronic states, 2 runs (64 to 85 atoms): 17 to 27 s each on 16 vCPUs (AMD EPYC).", "searches for saddles and their ends with a learned potential, and not DFT (85 atoms): 26 s on one shared H100.", "rev-vdW-DF2 force constants of an adsorbate by finite differences in our DFT code, 4 runs (85 atoms): 291 to 526 s each on 16 vCPUs (AMD EPYC)."]}